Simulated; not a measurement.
{"formula": "MgZnSi2O6", "space_group": "C2/c", "property": "orbital make-up of the electronic states", "method": {"name": "r²SCAN, with Löwdin's projections of the states", "program": "our DFT code", "known_error": "In our tests on 61 crystals, our DFT code and VASP agreed within 0.05 eV on a centre and 1 point on a share nine times in ten, but another choice of orbitals often changes a share by 10 to 60% of itself, and typically moves a centre by 0.1 eV, or by 0.3 for an early metal's d and 0.7 for a metal's p."}, "notes": ["Our DFT code projects the states on free atoms' orbitals, made orthogonal by Löwdin's method, and our own script averages over energy, so counts and shares are approximate.", "A shell's centre is the mean energy of the middle 80% of its filled states, over all its element's atoms, and its marks are the means around their 10% and 90% points. Its count includes its share of the bonds, so a formally empty shell has one too.", "What a shell has below the lowest energy that is counted, as in the 2s bands of N, O and F, is left out, so its count can be short.", "In our tests against measurement (in arXiv:1505.05245 and arXiv:2007.11150), r²SCAN put the d states of Zn and Cd 1.6 to 3.2 eV too high.", "Energies are from the valence-band top, and states are counted down to −12 eV, or −17 for Zn 3d. A shell may have gaps between its marks, so its centre is a mean and needn't be a level. Weight in a distant band can pull a mark far out, and the centre too.", "The shares of the highest filled and the lowest empty state are means over any states that are degenerate with them. Those within 0.3 eV can differ, since a flatter band nearby can outweigh that state.", "The remaining notes are on the crystal's structure and ground state.", "The gap in r²SCAN is typically 20 to 30% too narrow, by our tests."], "caution": "Some of these results are doubtful; see the notes after them.", "structure": {"cell": {"a": 9.684, "b": 9.083, "c": 5.282, "beta": 110.6}, "sites": [["Mg", "4e", 0, 0.1005, 0.25], ["Zn", "4e", 0, 0.7614, 0.25], ["Si", "8f", 0.1971, 0.4144, 0.2306], ["O", "8f", 0.12, 0.2574, 0.1273], ["O", "8f", 0.1232, 0.0832, 0.65], ["O", "8f", 0.1425, 0.4733, 0.472]], "relaxed_in": "r²SCAN", "starting_structure": "a calculated one from the Alexandria database"}, "values": {"filled_shells": {"Zn 3d": {"electrons_per_atom": 9.9, "centre_eV": -3.97, "lower_mark_eV": -5.1, "upper_mark_eV": -1.7}, "Si 3p": {"electrons_per_atom": 0.9, "centre_eV": -4.36, "lower_mark_eV": -6.5, "upper_mark_eV": -1.8}, "O 2p": {"electrons_per_atom": 5.3, "centre_eV": -2.59, "lower_mark_eV": -5.9, "upper_mark_eV": -0.5}}, "shares_within_0.3_eV_of_the_valence_band_top_percent": {"O 2p": 83, "Zn 3d": 13, "Si 3p": 1, "the rest": 3}, "shares_within_0.3_eV_of_the_conduction_band_bottom_percent": {"O 2p": 7, "Si 3p": 1, "Zn 3d": 1, "the rest": 91}, "shares_of_the_highest_filled_state_percent": {"O 2p": 80, "Zn 3d": 16, "Si 3p": 1, "the rest": 4}, "shares_of_the_lowest_empty_state_percent": {"O 2p": 5, "Zn 3d": 1, "the rest": 94}}, "ground_state": {"method": "r²SCAN", "program": "our DFT code", "energy_above_hull_meV_per_atom": 5, "magnetic_order": "none"}, "notes_on_the_results": {"notes": ["The rest of the states lies in shells that aren't named, such as most elements' outer s, or in no orbital, as between the atoms. At the conduction-band bottom it is so large that the named shells are a poor description. Most metals' empty p shells aren't projected on, so their neighbours' counts and shares take in part of that weight."]}, "run_times": {"this_property": ["Our DFT code, r²SCAN single point with density of states (20 atoms, 80 k-points, 891-point k-mesh for the density of states): 33 s on 16 vCPUs (AMD EPYC)."]}}